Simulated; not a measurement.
{"formula": "HgNpVI6", "space_group": "P312", "property": "magnetic ground state among collinear orders", "method": {"name": "r²SCAN+U+rVV10 (U = 1 eV on V)", "program": "dft", "known_error": "On oxides and halides with a U in our tests, it told rightly whether a magnet has a net moment or is an antiferromagnet in 158 of 184, missed measured ordered moments by 0.3 μB on average, and gave an order to 10 of 11 that really have none."}, "notes": ["The moments are spins alone, and a site's is that within a sphere whose radius is about 0.4 of its atom's shortest bond.", "A partly filled 5f shell has several states in r²SCAN, and a calculation can end in one that is up to 0.1 eV per atom above the lowest, with another gap and another ranking of the magnetic orders.", "The moments on neptunium are the spins alone, without the orbital moment, which opposes the spin and is usually as large or larger. The real moments on neptunium, and their order, may be quite different, or they may vanish.", "r²SCAN puts the filled 5f levels of neptunium too high and the empty ones too low, so the real gap may be much wider than r²SCAN's, as it was by 1.5 to 2 eV in our tests of three dioxides.", "The ground state leaves out spin–orbit coupling, which may narrow its gap."], "caution": "Some of these results are doubtful; see the notes after them.", "values": {"magnetic_order": "ferromagnetic", "kind_of_order_is_decided_in_this_method": true, "net_moment_μB_per_formula_unit": 6.0, "magnetisation_T": 0.18, "site_moments_μB": {"Np": 3.28, "V": 2.63, "I": -0.06}, "list_of_orders": [{"order": "parallel spins", "energy_meV_per_magnetic_atom": 0}, {"order": "spins opposed in 1/3 of the Np–V pairs at 4.21 Å and all of the Np–Np pairs at 8.68 Å", "energy_meV_per_magnetic_atom": 12.7}, {"order": "spins opposed in 1/3 of the Np–V pairs at 4.21 Å and none of the Np–Np pairs at 8.68 Å", "energy_meV_per_magnetic_atom": 12.9}, {"order": "spins opposed in all of the Np–V pairs at 4.21 Å and all of the Np–Np pairs at 8.68 Å", "energy_meV_per_magnetic_atom": 79}, {"order": "Np opposed to V (spins opposed in all of the Np–V pairs at 4.21 Å and none of the Np–Np pairs at 8.68 Å)", "energy_meV_per_magnetic_atom": 122}]}, "structure": {"cell": {"a": 7.286, "c": 8.678}, "sites": [["Hg", "1a", 0, 0, 0], ["Np", "1d", "1/3", "2/3", 0.5], ["V", "1f", "2/3", "1/3", 0.5], ["I", "6l", 0.3535, 0.0153, 0.6967]], "relaxed_in": "r²SCAN+U+rVV10 (U = 1 eV on V)", "starting_structure": "a calculated one from the Alexandria database"}, "ground_state": {"method": "r²SCAN+U+rVV10", "program": "dft", "energy_above_hull_meV_per_atom": 135}, "notes_on_the_results": {"notes": ["By their coarse meshes of k-points, the list's energies can be several meV off.", "The crystal's strongest bonds, judged by their lengths, formed layers before its relaxation, and now form a three-dimensional network.", "This is the lowest state found from 13 collinear starts. The list's distances and energies, per Np or V atom, are from rougher runs with fewer k-points, on the structure relaxed from parallel spins. With the two compared states relaxed and with the full k-points, the best other state lies 12.2 meV per Np or V atom higher. The list leaves out further states, from +25 up.", "Its bands and formation energy have no values with spin–orbit coupling, since the further runs for that didn't find the crystal's gap again, even without the coupling.", "The sizes of their spin moments in μB with the coupling, and in brackets without it, are: Np 3.10 (3.28), V 2.64 (2.62), net 5.91 (6.00) per formula unit."]}}